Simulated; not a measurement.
{"formula": "YRhIn4", "space_group": "Cmcm", "property": "electric field gradients and quadrupole couplings", "method": {"name": "r²SCAN", "program": "dft", "known_error": "In our tests on 74 crystals, 83 quadrupole couplings of various elements lay typically 10% from the measured ones, and within 25% four times in five, though small ones can be far off."}, "notes": ["The gradients are for atoms at rest. Vzz is the tensor's principal value of largest size. A coupling is the size of eQVzz/h, for the isotope's tabulated quadrupole moment Q (Stone, IAEA, INDC(NDS)-0833, 2021). A site's number counts its element's sites in the structure's order.", "Spin–orbit coupling is left out, which can move the gradients at and beside In. In our tests it moved some heavy elements' by next to nothing, and Bi's in Bi₂Se₃ by over half."], "caution": "Some of these results are doubtful; see the notes after them.", "structure": {"cell": {"a": 4.443, "b": 16.569, "c": 7.369}, "sites": [["Y", "4c", 0, 0.3718, 0.25], ["Rh", "4c", 0, 0.7257, 0.25], ["In", "4a", 0, 0, 0], ["In", "4c", 0, 0.5661, 0.25], ["In", "8f", 0, 0.1836, 0.0477]], "relaxed_in": "r²SCAN", "starting_structure": "a guess, made by putting other elements into a known structure and scaling its cell"}, "values": {"sites": {"Y": {"Vzz_1e21_V_per_m2": 6.14, "asymmetry": 0.21}, "Rh": {"Vzz_1e21_V_per_m2": 3.6, "asymmetry": 0.02}, "In1": {"Vzz_1e21_V_per_m2": 8.93, "asymmetry": 0.99, "isotope": "115In", "quadrupole_coupling_size_MHz": 167, "highest_NQR_line_MHz": 25.4}, "In2": {"Vzz_1e21_V_per_m2": -20.0, "asymmetry": 0.12, "Vzz_axis": "along b (towards a neighbouring Rh)", "isotope": "115In", "quadrupole_coupling_size_MHz": 373, "highest_NQR_line_MHz": 62.1}, "In3": {"Vzz_1e21_V_per_m2": 9.61, "asymmetry": 0.63, "Vzz_axis": "along b", "isotope": "115In", "quadrupole_coupling_size_MHz": 179, "highest_NQR_line_MHz": 28.9}}}, "ground_state": {"method": "r²SCAN", "program": "dft", "energy_above_hull_meV_per_atom": 41, "magnetic_order": "none"}, "notes_on_the_results": {"notes": ["By Löwdin's projections, In1's p orbital along the axis of Vzz holds 0.59 electrons, and the two across it 0.73 each on average; In2's p orbital along the axis of Vzz holds 0.82 electrons, and the two across it 0.60 each on average; In3's p orbital along the axis of Vzz holds 0.66 electrons, and the two across it 0.76 each on average. These counts move charge from anions to cations, so they compare only between sites with like neighbours, and to about 0.03 electron. In our tests such counts followed large changes of a gradient, but not always those of about 10%.", "At Y and Rh, a coarser mesh of k-points may change the gradient by up to a quarter, or by 0.04 × 10²¹ V/m² where it is small.", "Where the asymmetry is near 1, Vzz's sign and axis say little."]}, "run_times": {"this_property": ["r²SCAN single point with electric field gradients, 2 runs (12 atoms): 7 s (360 k-points) and 11 s (756 k-points) on 16 vCPUs (AMD EPYC).", "r²SCAN single point (12 atoms, 360 k-points): 16 s on 16 vCPUs (AMD EPYC).", "Together these used 9.1 vCPU-minutes."]}}